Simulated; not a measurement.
{"formula": "Ti10Ge6C", "space_group": "P-31m", "property": "optical response and colour of a metal", "method": {"name": "r²SCAN", "program": "dft", "known_error": "In our tests on 21 metals, its reflectance near 633 nm missed the measured one by 4 percentage points in the median, but by 19 to 28 in copper, TiN and AuAl₂, and in an earlier test by 38 in VN."}, "notes": ["The spectrum is that of independent particles, without local fields or spin–orbit coupling. The free electrons' damping isn't calculated, but taken as 0.1 eV. The transitions between bands are smeared by 0.1 eV, and their lifetimes, which would smooth peaks and dips, are left out.", "A reflectance is a flat surface's at normal incidence, and the colour is that of its mirror reflection in daylight. They and ε are means over polarisations. The film is free-standing and has that mean ε, and the sunlight is AM1.5G. The sphere is far smaller than the wavelength, and a value for a range is a mean over photon energy.", "The lowest plasmon is taken as the first energy at which ε₁ rises through zero with an ε₂ under 2, or under 5 if that zero is sharp. The strongest peak of energy loss can lie far higher. Over 8 eV ε₁ often grazes zero, so the plasmon can be many eV wide, and another zero could have counted. Its energy hasn't been tested against measurement."], "values": {"unscreened_plasma_energy_of_free_electrons_eV": 2.21, "least_unscreened_plasma_energy_over_polarisations_eV": 1.69, "polarisation_of_plasmon_and_onset": "along c", "lowest_plasmon_eV": 18.78, "interband_onset_eV": null, "reflectance_percent": {"450 nm": 46, "550 nm": 48, "633 nm": 49, "650 nm": 49}, "permittivity_at_633_nm": {"ε1": 4.3, "ε2": 18}, "interband_ε2": {"0.5 eV": 61, "0.75 eV": 33, "1 eV": 22, "1.25 eV": 21, "1.5 eV": 24, "2 eV": 18, "3 eV": 13, "5 eV": 12}, "colour_CIELAB": {"L*": 75, "a*": 0, "b*": 2, "C*": 2}, "sunlight_absorbed_by_an_opaque_piece_percent": 49, "daylight_through_a_10_nm_film_percent": 26, "width_of_hyperbolic_range_eV": 0.0, "absorption_of_a_small_sphere_in_water_um2_per_um3": {"400 to 700 nm": 14, "700 to 1350 nm": 5.2}, "mean_interband_ε2_from_800_to_2500_nm": 29}, "structure": {"cell": {"a": 7.529, "c": 5.22}, "sites": [["Ti", "2c", "1/3", "2/3", 0], ["Ti", "2d", "1/3", "2/3", 0.5], ["Ti", "6k", 0.2368, 0, 0.2394], ["Ge", "6k", 0.3977, 0, 0.7469], ["C", "1a", 0, 0, 0]], "relaxed_in": "r²SCAN", "starting_structure": "a guess, made by putting other elements into another crystal's structure, and relaxing or resizing it with learned potentials"}, "ground_state": {"method": "r²SCAN", "program": "dft", "energy_above_hull_meV_per_atom": 0, "magnetic_order": "none"}, "notes_on_the_results": {"notes": ["The free electrons' plasma energy is 2.21 eV (1.7 across c and 3.0 along c). The plasmon is given for light polarised along c, where the crystal conducts best. That polarisation's ε₁ first rises through zero at 1.04 eV, but with an ε₂ of 20 that is too damped to count as a plasmon. The lowest zero that is sharp, or has little loss, is the plasmon at 18.78 eV.", "Up to 8 eV, the mean ε₂ of the transitions between bands has a local peak of 13 at 5.5 eV. For light polarised along c, the ε₂ of the transitions between bands is already over 1 at 0.3 eV, the lowest energy that is looked at, so no onset is given. A clear window, in which it stays under 1 just above the plasmon, is looked for only where the plasmon lies under 5 eV.", "At 633 nm, depending on the polarisation, it reflects 46% across c and 54% along c, a contrast of 8 points.", "The absorption of a small sphere of it in water has no strong, clear peak between 0.5 and 5 eV, but rises to 35 μm² per μm³ by 5 eV. The sphere's plasmon needs ε₁ near −3.5 and a small ε₂.", "From 4.27 eV to 4.54 eV, ε₁ is negative for one polarisation and positive for another, and that is the widest of several such stretches. But to count as hyperbolic it has to be larger in size than ε₂ in both, and no such range is 0.05 eV wide. Within that stretch it comes nearest at 4.32 eV, where ε is 2.7 + 10i across c and −0.15 + 12i along c."]}, "run_times": {"this_property": ["r²SCAN single point with independent-particle optics (17 atoms, 324 k-points, 233 bands, k·p interpolation between the k-points): 38 s on 16 vCPUs (AMD EPYC)."]}}